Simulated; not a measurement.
{"material": "amorphous SiO₂/largely crystalline HfO₂ with an oxide layer of 50% Ta and 50% Tl", "family": "dipole layers between amorphous silica and largely crystalline hafnia", "design": {"dopant": "Tl", "codopant": "Ta", "share": 50}, "added_cations_1e14_per_cm2": {"Ta": 3.63, "Tl": 3.63}, "method": "Learned potentials made this structure. NEP89 quenched the two films, and PET-MAD relaxed them, and then, with every mass set to 25 u, melted the middle of the stack at 5000 K, held it at 3200 K for 4.5 ps, cooled it to 1400 K in 9 ps and then to 100 K, and relaxed it. r²SCAN at 500 eV (PAW, Γ point, dipole correction) then relaxed it for up to 12 steps, towards 0.12 eV/Å. Atoms tagged 0 stayed where the potentials put them, and those tagged 2 moved as one body. The undoped stacks' and crystalline oxides' values were calculated beforehand in the DFT code, with the same PAW files. A threshold shift is the vacuum step of a blank, which is the same stack with a layer of HfO₂, less this stack's.", "check_against_measurements": "This method missed its check: for six elements, differences between mean shifts were 0.32 V off, where 0.25 was allowed and predicting no change gives 0.44. That supports a large change's direction, and not its size. The other quantities are unchecked. No measured shift was compared for Tl.", "limits": "There is no silicon channel, gate metal or fixed charge, and the layer was put at the interface by hand. The potentials have no explicit long-range electrostatics. PET-MAD's energies favour large dipoles more than r²SCAN's do, so it probably exaggerates differences between layers. The slab's free faces can set its gap. The melt's height is fixed by an assumed volume for each oxide, which the added thickness mostly repeats.", "note": "This is one small glass. Its step scatters from glass to glass by 0.6 to 1.2 V, depending on the layer, so only the mean of many is a prediction. A state's shares are as the DFT code divides it among the atoms, and another division would give other shares.", "zero_of_the_shifts": "The blank only adds HfO₂ to HfO₂, which should shift nothing, yet its vacuum step lies 0.26 ± 0.05 V from that of the stack with no layer, for an unknown cause. So the zero of these shifts is unsure by about that much, and those from the blank were mostly more negative than the measured ones.", "threshold_shift_of_all_cells_V": {"mean": -0.627, "standard_error": 0.073, "cells": 128, "mean_from_the_stack_with_no_layer": -0.362}, "r2SCAN": {"vacuum_step_hafnia_less_silica_eV": -0.252, "slab_gap_eV": 3.727, "highest_filled_state_shares": {"O": 0.95, "Si": 0.0, "Hf": 0.05, "Ta": 0.0, "Tl": 0.0}, "lowest_empty_state_shares": {"O": 0.34, "Si": 0.03, "Hf": 0.0, "Ta": 0.0, "Tl": 0.63}, "threshold_shift_V": -1.318, "largest_force_left_eV_per_angstrom": 0.068, "dopants": {"Ta": {"effective_coordination_number": 4.76, "oxygen_bond_angstrom": 1.933, "share_of_its_oxygens_on_Si": 0.17, "share_of_its_oxygens_on_Hf": 0.61}, "Tl": {"effective_coordination_number": 4.36, "oxygen_bond_angstrom": 2.83, "share_of_its_oxygens_on_Si": 0.58, "share_of_its_oxygens_on_Hf": 0.32}}, "Si_O_Si_bridges": 47, "oxygens_on_one_Si": 3, "O_O_bonds": 0}, "structure_from_the_learned_potentials": {"cell_angstrom": [10.5, 10.5, 29.0], "elements": "O Si Si O O Si Si O O Si O O O O O O Si Si O O O O O Si O O O O O Si O O Si Si Si O O O O O Si O Si O O Si O Si O O O O O O Si Si Si O Si O Si O O O O O Si Si Si O O O O O O O Hf O O Hf Hf O Hf O Hf O O Hf O O O Hf O O Hf O Hf O O Hf O O O O Hf O O O Hf Hf O O O Hf O Hf O Hf O O O Hf O Hf O Hf O O O Hf O O Hf O O Hf O Hf O O O Hf O O Ta Tl O O Ta O O O O Ta O Tl Tl O Ta O Tl O O O", "tags": "01110110100100100000110011110000010110001101001101000110001101001101100012212112121121211212222111121122221221122221211121122112121112212211212211111111111111111111", "positions_angstrom": [[3.617, 1.126, 7.17], [0.102, 1.01, 11.464], [7.997, 0.969, 12.742], [7.889, 0.545, 9.911], [2.63, 7.328, 5.343], [6.831, 6.45, 11.414], [2.903, 1.26, 11.174], [6.095, 4.151, 5.58], [6.712, 5.989, 12.933], [1.507, 3.139, 5.966], [9.418, 0.23, 5.797], [1.964, 8.373, 9.736], [2.141, 4.634, 5.727], [0.182, 6.115, 5.789], [6.03, 2.688, 9.902], [10.441, 2.784, 5.634], [6.279, 2.517, 5.77], [1.749, 6.162, 6.119], [7.219, 9.412, 6.649], [8.988, 1.961, 7.72], [2.959, 10.194, 11.434], [7.95, 9.948, 12.156], [2.459, 2.173, 5.069], [8.832, 9.543, 6.75], [5.68, 5.951, 10.373], [4.128, 7.929, 11.016], [8.384, 8.546, 9.871], [9.878, 8.202, 13.492], [9.32, 8.074, 6.354], [2.61, 7.685, 8.439], [4.846, 8.746, 6.11], [6.202, 2.205, 7.369], [6.778, 5.261, 6.571], [7.273, 9.573, 10.666], [9.443, 6.507, 6.725], [10.331, 1.414, 9.893], [6.801, 1.927, 12.273], [1.699, 2.822, 7.561], [9.465, 6.393, 8.357], [7.808, 2.2, 5.319], [0.204, 8.354, 12.137], [1.839, 0.923, 18.418], [3.26, 8.761, 5.886], [10.363, 7.307, 10.901], [5.09, 1.649, 5.054], [9.194, 1.832, 6.095], [2.745, 1.619, 9.607], [2.732, 8.638, 11.152], [9.324, 9.931, 8.248], [8.229, 6.016, 10.686], [3.969, 6.852, 8.752], [2.619, 8.9, 7.364], [6.53, 4.688, 8.07], [1.81, 8.047, 12.358], [5.766, 1.576, 11.062], [3.077, 2.262, 8.197], [6.088, 8.315, 7.016], [6.265, 6.781, 6.526], [9.106, 7.126, 9.871], [1.503, 1.766, 11.846], [3.602, 1.123, 5.539], [4.274, 1.911, 11.691], [8.343, 5.433, 6.226], [1.749, 6.509, 7.727], [5.791, 10.472, 10.747], [8.377, 9.363, 16.428], [5.746, 3.326, 8.448], [9.113, 0.865, 8.94], [5.132, 7.401, 9.82], [5.972, 8.356, 8.649], [3.092, 10.142, 5.036], [4.138, 3.494, 8.297], [4.471, 2.341, 16.684], [0.275, 7.814, 21.94], [0.324, 9.566, 23.895], [9.484, 9.528, 20.006], [1.69, 9.564, 22.42], [1.899, 2.099, 16.111], [1.47, 4.301, 18.296], [6.938, 2.557, 22.439], [10.49, 7.675, 19.823], [5.527, 0.812, 21.95], [5.574, 3.971, 16.548], [4.354, 9.918, 19.361], [9.53, 4.308, 23.531], [1.408, 6.002, 20.321], [8.382, 9.561, 23.96], [0.03, 4.167, 19.752], [6.428, 4.516, 18.333], [8.05, 4.307, 22.152], [6.698, 6.136, 20.256], [6.938, 6.058, 22.438], [3.125, 9.562, 23.954], [8.384, 6.061, 23.96], [1.689, 2.563, 22.417], [6.706, 7.866, 18.329], [5.36, 7.843, 19.768], [4.251, 2.446, 19.435], [3.926, 4.614, 17.812], [6.942, 9.559, 22.434], [1.528, 9.499, 20.216], [6.718, 9.566, 20.269], [5.568, 2.557, 23.911], [5.523, 4.307, 21.952], [1.688, 6.064, 22.42], [2.804, 7.814, 22.136], [1.337, 2.575, 20.36], [8.053, 7.809, 22.147], [9.528, 7.81, 23.53], [5.26, 4.233, 19.882], [4.766, 7.691, 15.06], [5.524, 7.803, 21.952], [8.383, 2.557, 23.964], [9.53, 0.811, 23.529], [5.569, 6.056, 23.911], [2.629, 9.325, 18.458], [0.273, 4.312, 21.939], [5.713, 0.922, 19.801], [9.446, 2.354, 19.564], [9.393, 5.897, 19.984], [0.326, 2.563, 23.896], [2.874, 2.726, 17.84], [6.62, 2.659, 20.386], [4.271, 4.311, 23.532], [5.568, 9.56, 23.901], [2.687, 6.03, 18.738], [9.189, 7.648, 18.256], [2.807, 0.812, 22.134], [9.862, 0.411, 17.92], [4.272, 7.81, 23.532], [3.887, 7.685, 18.305], [7.177, 5.966, 16.278], [0.298, 0.796, 19.832], [2.803, 4.316, 22.136], [0.324, 6.061, 23.897], [8.138, 9.422, 18.481], [0.278, 0.817, 21.938], [4.273, 0.81, 23.531], [9.853, 2.257, 16.353], [7.227, 0.89, 18.352], [8.055, 0.81, 22.144], [7.888, 6.038, 18.502], [3.126, 2.562, 23.947], [3.126, 6.064, 23.952], [8.717, 9.399, 14.655], [0.648, 4.335, 9.729], [4.147, 5.972, 20.123], [1.394, 7.63, 18.344], [0.773, 0.667, 16.448], [7.329, 8.17, 14.345], [9.437, 1.659, 12.387], [7.921, 0.636, 14.319], [0.162, 9.908, 11.595], [6.227, 6.617, 14.764], [9.044, 4.248, 18.079], [4.559, 10.389, 15.09], [9.116, 4.055, 14.805], [2.145, 9.773, 16.553], [8.585, 2.352, 17.696], [5.086, 4.987, 14.93], [2.74, 6.472, 14.933], [7.304, 2.92, 16.407], [6.484, 8.07, 11.143], [10.479, 10.378, 14.96]]}, "structure_after_r2SCAN": {"cell_angstrom": [10.5, 10.5, 29.0], "elements": "O Si Si O O Si Si O O Si O O O O O O Si Si O O O O O Si O O O O O Si O O Si Si Si O O O O O Si O Si O O Si O Si O O O O O O Si Si Si O Si O Si O O O O O Si Si Si O O O O O O O Hf O O Hf Hf O Hf O Hf O O Hf O O O Hf O O Hf O Hf O O Hf O O O O Hf O O O Hf Hf O O O Hf O Hf O Hf O O O Hf O Hf O Hf O O O Hf O O Hf O O Hf O Hf O O O Hf O O Ta Tl O O Ta O O O O Ta O Tl Tl O Ta O Tl O O O", "tags": "01110110100100100000110011110000010110001101001101000110001101001101100012212112121121211212222111121122221221122221211121122112121112212211212211111111111111111111", "positions_angstrom": [[3.617, 1.126, 7.17], [0.105, 0.956, 11.481], [8.011, 0.908, 12.787], [7.867, 0.522, 9.89], [2.63, 7.328, 5.343], [6.84, 6.397, 11.378], [2.918, 1.249, 11.173], [6.095, 4.151, 5.58], [6.699, 5.844, 12.85], [1.507, 3.139, 5.966], [9.418, 0.23, 5.797], [2.001, 8.411, 9.731], [2.141, 4.634, 5.727], [0.182, 6.115, 5.789], [6.047, 2.672, 9.898], [10.441, 2.784, 5.634], [6.279, 2.517, 5.77], [1.749, 6.162, 6.119], [7.219, 9.412, 6.649], [8.988, 1.961, 7.72], [3.0, 10.186, 11.441], [7.973, 9.902, 12.136], [2.459, 2.173, 5.069], [8.832, 9.543, 6.75], [5.697, 5.929, 10.317], [4.152, 7.905, 11.026], [8.392, 8.527, 9.86], [9.833, 7.971, 13.329], [9.32, 8.074, 6.354], [2.61, 7.685, 8.439], [4.846, 8.746, 6.11], [6.202, 2.205, 7.369], [6.778, 5.261, 6.571], [7.273, 9.544, 10.656], [9.443, 6.507, 6.725], [10.309, 1.388, 9.913], [6.814, 1.858, 12.295], [1.699, 2.822, 7.561], [9.465, 6.393, 8.357], [7.808, 2.2, 5.319], [0.228, 8.282, 12.055], [2.04, 0.534, 18.209], [3.26, 8.761, 5.886], [10.434, 7.269, 10.79], [5.09, 1.649, 5.054], [9.194, 1.832, 6.095], [2.754, 1.604, 9.603], [2.768, 8.637, 11.148], [9.324, 9.931, 8.248], [8.257, 5.999, 10.665], [3.969, 6.852, 8.752], [2.619, 8.9, 7.364], [6.53, 4.688, 8.07], [1.83, 8.033, 12.334], [5.782, 1.556, 11.066], [3.077, 2.262, 8.197], [6.088, 8.315, 7.016], [6.265, 6.781, 6.526], [9.121, 7.114, 9.849], [1.505, 1.721, 11.845], [3.602, 1.123, 5.539], [4.287, 1.912, 11.677], [8.343, 5.433, 6.226], [1.749, 6.509, 7.727], [5.794, 10.446, 10.749], [8.489, 9.038, 16.274], [5.746, 3.326, 8.448], [9.099, 0.856, 8.943], [5.142, 7.39, 9.814], [5.972, 8.356, 8.649], [3.092, 10.142, 5.036], [4.138, 3.494, 8.297], [4.646, 1.99, 16.466], [0.435, 7.435, 21.736], [0.484, 9.186, 23.69], [9.648, 9.16, 19.844], [1.85, 9.185, 22.216], [2.068, 1.707, 15.919], [1.649, 3.927, 18.073], [7.099, 2.178, 22.234], [10.661, 7.309, 19.622], [5.687, 0.433, 21.746], [5.738, 3.645, 16.363], [4.528, 9.539, 19.145], [9.69, 3.929, 23.326], [1.57, 5.617, 20.107], [8.542, 9.182, 23.756], [0.208, 3.806, 19.541], [6.638, 4.119, 18.159], [8.21, 3.928, 21.947], [6.852, 5.763, 20.063], [7.099, 5.679, 22.234], [3.285, 9.183, 23.75], [8.544, 5.682, 23.756], [1.85, 2.184, 22.213], [6.867, 7.503, 18.158], [5.512, 7.482, 19.578], [4.422, 2.042, 19.23], [4.138, 4.21, 17.7], [7.102, 9.18, 22.229], [1.697, 9.123, 20.005], [6.881, 9.201, 20.07], [5.729, 2.178, 23.706], [5.683, 3.928, 21.748], [1.848, 5.685, 22.215], [2.965, 7.435, 21.932], [1.508, 2.202, 20.135], [8.213, 7.43, 21.942], [9.689, 7.431, 23.326], [5.424, 3.854, 19.678], [4.797, 7.443, 15.073], [5.684, 7.424, 21.747], [8.543, 2.178, 23.759], [9.691, 0.432, 23.324], [5.729, 5.677, 23.706], [2.797, 8.957, 18.26], [0.433, 3.934, 21.734], [5.876, 0.552, 19.612], [9.623, 1.998, 19.324], [9.56, 5.53, 19.789], [0.486, 2.184, 23.691], [3.029, 2.345, 17.65], [6.784, 2.282, 20.177], [4.432, 3.932, 23.328], [5.728, 9.181, 23.697], [2.877, 5.653, 18.555], [9.354, 7.293, 18.066], [2.967, 0.432, 21.93], [10.091, -0.051, 17.739], [4.432, 7.431, 23.328], [4.05, 7.309, 18.118], [7.313, 5.695, 16.139], [0.473, 0.422, 19.626], [2.963, 3.937, 21.932], [0.485, 5.682, 23.692], [8.301, 9.054, 18.328], [0.438, 0.438, 21.734], [4.433, 0.431, 23.326], [10.01, 1.87, 16.208], [7.406, 0.533, 18.15], [8.216, 0.431, 21.939], [8.035, 5.688, 18.338], [3.286, 2.184, 23.742], [3.286, 5.685, 23.747], [8.693, 9.168, 14.495], [0.352, 4.17, 9.797], [4.31, 5.602, 19.946], [1.568, 7.254, 18.136], [0.9, 0.292, 16.241], [7.277, 8.001, 14.202], [9.449, 1.591, 12.416], [7.935, 0.467, 14.333], [0.166, 9.852, 11.563], [6.225, 6.377, 14.711], [9.241, 3.928, 17.835], [4.78, 10.383, 14.923], [9.579, 4.241, 15.159], [2.272, 9.348, 16.324], [8.709, 2.008, 17.492], [5.22, 4.707, 14.807], [2.439, 7.028, 15.063], [7.476, 2.628, 16.202], [6.498, 8.027, 11.12], [10.558, 10.072, 14.753]]}, "run_times": ["melt and quench of 2 cells with the learned potential PET-MAD, 64 runs (164 atoms): 2,117 to 5,622 s each on 4 vCPUs (AMD EPYC, Intel Xeon).", "r²SCAN relaxation, 128 runs (164 atoms): 115 to 777 s each on 16 vCPUs (AMD EPYC, Intel Xeon).", "HSE06 single point, 4 runs (164 atoms): 643 to 810 s each on 16 vCPUs (AMD EPYC)."]}